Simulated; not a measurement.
{"property": "binding energies and charge levels of a defect pair", "host": "germanium", "formula": "Ge", "space_group": "Fd-3m", "defect": "As on a site of Ge next to C on a site of Ge", "symbol": "As_Ge–C_Ge", "method": "The defects' values and the gaps are calculated by DFT, and not measured. The main ones are the hybrid HSE06's, with r²SCAN's beside them where those were obtained. The program is the DFT code, a plane-wave PAW code, at 420 eV, with one mean-value k-point in each supercell. In every functional the cell is held at r²SCAN's lattice, and the host's sites and the distances between them are r²SCAN's. At each charge r²SCAN relaxed many starts in the small cell (sites, bonds made or broken, spins and random moves), and the best of those in the main cell. HSE06 then relaxed the best few at the charges that might be stable, with further starts where a carrier might settle on one atom. In the main cell the lowest states' energies add r²SCAN's change from that k-point to a 2×2×2 mesh. Charged cells have Kumagai and Oba's correction (Phys. Rev. B 89, 195205), by our own code, with the static permittivity. Band edges are the perfect crystal's in the same functional, a hybrid's from a coarse mesh plus r²SCAN's change to a fine one, and they aren't shifted to the measured gap. As a check of the size, r²SCAN's lowest structures were relaxed again in the large cell. There is no spin–orbit coupling, dispersion term or vibrational energy. Each run's spin is collinear and fixed. Open shells with no net spin were tried only on dangling bonds in a covalent crystal, or where some moments had turned over by themselves. Holes on separate anions were mostly tried only with parallel spins, so their net spin is undecided.", "known_error": "Against 60 measured levels of pairs, most of them in Si and none a deep one in an oxide, this method's HSE06 missed by 0.09 eV on average and by at most 0.42, so close levels or spins may be in the wrong order, and 14 of the 60 came out metastable or at or beyond a band's edge. Against 18 measured binding energies HSE06 missed by 0.21 eV on average and by at most 0.74, nearly always binding too strongly. Other functionals' values weren't checked against measurements. Levels in wide-gap oxides and nitrides are probably less sure, since they move with the share of exact exchange. The large cell moved about 95% of r²SCAN's levels and bindings by 0.09 eV or less, though it tends to move a layered host's further. Searching 61 defects again, with three times the random moves, found a lower state in HSE06 for 5 of them, by 0.2 to 0.5 eV, and at 7 of 183 stable charges.", "definitions": "The two parts are nearest neighbours of their kinds of site, and an interstitial lies beside its partner or on an atom beside it. A binding energy is the separate parts' energy less the pair's, so it's positive where they attract. At a fixed charge the parts share it in the cheapest way that their counted states allow, which may leave a hole (h⁺) or an electron (e⁻) to the crystal. At a given Fermi level each has its own stable charge, and electrons come and go at that level. A neutral defect is the lowest of its neutral state and its charged ones with their carriers given to the crystal, at the band's edge or self-trapped. Each charge has the lowest sites, shape and spin that were found for it, so a level may join states on unlike sites. Levels are thermodynamic. Stable charges, structures and unlabelled values are HSE06's. A level at or just beyond an edge is of a localised state, and may lie inside the real gap, above all where HSE06's is too narrow. Another functional's values are for the same charges, from its own valence band, and may lie outside its own gap. They're left out where no such state was obtained in it, or its lowest isn't counted. A state isn't counted if a carrier has over 30% of its weight spread on the far half of the atoms, so shallow, hydrogen-like levels are missing, and such a donor or acceptor shows as charged across the gap. Nor is one in which the host breaks down at an extreme charge, by joining its anions with more holes than the parts bring or by further atoms leaving their sites, though most that have a milder charge's shape do count, as do most pairs with v_O at +2. Such states weren't searched in full. A state's energy is its cell's less the perfect cell's, with its electrons exchanged at the valence band's top and no reservoir for its atoms. Its nearest atoms are in Å from its middle. An atom's moment is the spin in its share of the cell, which can be a neighbour's dangling bond's. A small v is a vacancy.", "notes_with_values_in_HSE06_unless_they_name_another_method": [], "band_gap_eV": {"HSE06": 0.75, "r2SCAN": 0.35}, "binding_energies": {"at_fixed_charge": [{"reaction": "As_Ge(+1) + C_Ge(0) → As_Ge–C_Ge(+1)", "binding_eV": {"HSE06": -0.4, "r2SCAN": -0.37, "r2SCAN_in_the_large_cell": -0.37}}, {"reaction": "As_Ge(+1) + C_Ge(0) + e⁻ → As_Ge–C_Ge(0)", "binding_eV": {"HSE06": -0.03}}, {"reaction": "As_Ge(+1) + C_Ge(0) + 2 e⁻ → As_Ge–C_Ge(-1)", "binding_eV": {"HSE06": 0.14}}], "by_fermi_level_in_HSE06": [{"fermi_level": "the valence band's top", "reaction": "As_Ge(+1) + C_Ge(0) → As_Ge–C_Ge(+1)", "binding_eV": {"HSE06": -0.4}}, {"fermi_level": "mid-gap", "reaction": "As_Ge(+1) + C_Ge(0) → As_Ge–C_Ge(+1)", "binding_eV": {"HSE06": -0.4}}, {"fermi_level": "the conduction band's bottom", "reaction": "As_Ge(+1) + C_Ge(0) + 2 e⁻ → As_Ge–C_Ge(-1)", "binding_eV": {"HSE06": 0.14}}], "between_neutral_defects_in_HSE06": {"binding_eV": {"HSE06": -0.03}, "with_their_carriers_in_the_crystal": ["As_Ge(+1)"]}, "further_apart_in_r2SCAN": {"charge": 1, "about": "Some pairings beyond nearest neighbours, on the nearest pair's kinds of site, each relaxed once at its spin, with no search. A negative energy means that it's bound more strongly.", "pairings": [{"sites_apart_Å": 4.01, "energy_above_the_nearest_pair_eV": {"r2SCAN": -0.38}}, {"sites_apart_Å": 4.71, "energy_above_the_nearest_pair_eV": {"r2SCAN": -0.41}}, {"sites_apart_Å": 5.68, "energy_above_the_nearest_pair_eV": {"r2SCAN": -0.39}}]}}, "stable_charges_in_HSE06": [1, 0, -1], "charge_transition_levels": [{"transition": "(+1/0)", "above_valence_band_eV": {"HSE06": 0.39, "r2SCAN": 0.11, "r2SCAN_in_the_large_cell": 0.13}, "below_conduction_band_in_HSE06_eV": 0.36}, {"transition": "(0/-1)", "above_valence_band_eV": {"HSE06": 0.58, "r2SCAN": 0.39, "r2SCAN_in_the_large_cell": 0.41}, "below_conduction_band_in_HSE06_eV": 0.17}], "parts_alone": {"As_Ge": {"stable_charges_in_HSE06": [1], "charge_transition_levels": []}, "C_Ge": {"stable_charges_in_HSE06": [0], "charge_transition_levels": []}}, "states": [{"method": "HSE06, with r²SCAN's change to the finer mesh in its energy", "charge": 1, "stable_for_fermi_levels_eV": [0.0, 0.39], "net_spin_μB": 0, "structure": "One C lies on a 4-fold site of Ge, with 1 As at 2.10 Å and 3 Ge at 2.11 Å. One As lies 0.35 Å from a 4-fold site of Ge, with 1 C at 2.10 Å and 3 Ge at 2.56 Å. Those two atoms are 2.10 Å apart.", "energy_eV": {"HSE06": 3486.437}, "of_which_Kumagai_Oba_correction_eV": 0.038, "nearest_atoms": ["C -0.61 -0.61 0.61", "As 0.61 0.61 -0.61", "Ge -1.83 -1.83 -0.61", "Ge 0.61 -1.83 1.83", "Ge -1.83 0.61 1.83", "Ge 2.18 2.18 0.65", "Ge -0.65 2.18 -2.18", "Ge 2.18 -0.65 -2.18"]}, {"method": "HSE06, with r²SCAN's change to the finer mesh in its energy", "charge": 0, "stable_for_fermi_levels_eV": [0.39, 0.58], "net_spin_μB": 1, "structure": "One As lies on a 4-fold site of Ge, with 3 Ge at 2.47 to 2.48 Å and 1 C at 2.91 Å. One C lies 0.58 Å from a 4-fold site of Ge, with 3 Ge at 2.00 to 2.01 Å. Those two atoms are 2.91 Å apart. Its largest moments, in μB, are 0.62 on C.", "energy_eV": {"HSE06": 3486.822}, "of_which_Kumagai_Oba_correction_eV": 0, "nearest_atoms": ["As 0.84 -0.84 0.84", "C -0.84 0.84 -0.84", "Ge -1.81 -0.62 -1.81", "Ge -1.81 1.81 0.62", "Ge 0.63 1.81 -1.80", "Ge 2.34 0.42 2.34", "Ge 2.34 -2.34 -0.42", "Ge -0.43 -2.34 2.34"]}, {"method": "HSE06, with r²SCAN's change to the finer mesh in its energy", "charge": -1, "stable_for_fermi_levels_eV": [0.58, 0.75], "net_spin_μB": 0, "structure": "One As lies on a 4-fold site of Ge, with 3 Ge at 2.46 to 2.47 Å and 1 C at 3.07 Å. One C lies 0.72 Å from a 4-fold site of Ge, with 3 Ge at 1.94 to 1.95 Å. Those two atoms are 3.07 Å apart.", "energy_eV": {"HSE06": 3487.398}, "of_which_Kumagai_Oba_correction_eV": 0.099, "nearest_atoms": ["As 0.90 -0.88 0.88", "C -0.90 0.88 -0.88", "Ge -1.77 -0.61 -1.77", "Ge -1.77 1.77 0.61", "Ge 0.60 1.76 -1.76", "Ge 2.39 -2.39 -0.36", "Ge 2.39 0.36 2.39", "Ge -0.37 -2.38 2.38"]}], "search": {"charges_tried": [-3, -2, -1, 0, 1, 2, 3], "r2SCAN_relaxations_in_the_small_cell": 330, "r2SCAN_relaxations_in_the_main_cell": 19, "HSE06_relaxations": 4}, "host_crystal": {"lattice": "relaxed in r²SCAN", "primitive_cell_Å": ["0.0000 2.8377 -2.8377", "-2.8373 -2.8377 0.0000", "0.0000 2.8377 2.8377"], "atoms_Å": ["Ge -2.1280 0.7094 -2.1283", "Ge -0.7093 2.1283 2.1283"], "static_permittivity_in_r2SCAN_xx_yy_zz": [17.6, 17.6, 17.6], "supercells": {"small": {"atoms": 64, "nearest_image_Å": 11.3}, "main": {"atoms": 216, "nearest_image_Å": 17.0, "matrix": [[3, 6, 3], [3, 0, 3], [3, 0, -3]], "k_point": [0.23, -0.23, -0.25]}, "large": {"atoms": 440, "nearest_image_Å": 23.7}}}, "run_times": ["search of many r²SCAN relaxations, four at a time, in the small cell, 10 runs (64 atoms): 1,028 to 3,250 s each on 16 vCPUs (AMD EPYC).", "r²SCAN relaxation, in the main cell: 79 s on 32 vCPUs (AMD EPYC).", "r²SCAN relaxation, in the main cell, 22 runs: 6 to 16 s each on one H100.", "HSE06 band edges, in the primitive cell (2 atoms): 10 s on 32 vCPUs (AMD EPYC).", "r²SCAN band edges, in the primitive cell, 2 runs (2 atoms): 6 to 20 s each on 32 vCPUs (AMD EPYC).", "HSE06 relaxation, in the main cell, 5 runs: 16 to 47 s each on one H100.", "r²SCAN single point, in the main cell on 2×2×2 k-points: 239 s on 32 vCPUs (AMD EPYC).", "r²SCAN single point, in the main cell on 2×2×2 k-points, 10 runs: 10 to 25 s each on one H100.", "r²SCAN single point, in the main cell, 3 runs: 5 to 7 s each on one H100.", "r²SCAN relaxation, in the large cell, 4 runs: 14 to 37 s each on one H100."]}